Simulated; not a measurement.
{"formula": "C9H10ClNO2", "space_group": "P-1", "property": "relaxed structure and formation energy", "method": {"name": "r²SCAN+rVV10", "program": "dft", "known_error": "On molecular and organic crystals with hydrogen in our tests, none with a Hubbard U, it put 14 formation energies 0.1 eV per atom below their measured enthalpies, and made volumes 5% too small, on average. Its competing phases and elements may have used any of our builds. Put on one zero, their energies agreed within 0.13 meV per atom in nine of ten, but about one magnetic run in fifty ended in another state."}, "notes": ["The hull is built from a list of measured and predicted phases of these elements, in the same method. Most of those were relaxed by a learned potential and then loosely by DFT, which in a few left the potential's cell as it was.", "The formation energy leaves out zero-point energy, which matters with so much hydrogen, and in our tests those of compounds rich in N–H bonds lay 0.06 to 0.19 eV per atom below their measured enthalpies.", "The cohesive energy is relative to free atoms, and not to free molecules.", "An organic compound can lie far above the hull and still keep, since its bonds change only over high barriers.", "The groups are judged by their atoms' distances, and leave out bonds to metals.", "A label such as C1 counts that element's sites, in the structure's order.", "The formation energy is relative to graphite, H₂ molecules, O₂ molecules, N₂ molecules and Cl₂ molecules.", "Our list of phases has no other structure of this formula, so none was compared.", "In a crystal of molecules, the gap in r²SCAN+rVV10 was typically 35 to 45% narrower than by G₀W₀ in our tests."], "values": {"formation_energy_eV_per_atom": -0.321, "energy_above_hull_meV_per_atom": 170, "cohesive_energy_eV_per_atom": 4.87, "band_gap_eV": 2.21, "gap_is_direct": false, "least_direct_gap_eV": 2.25, "density_g_per_cm3": 1.52, "volume_Å3_per_atom": 9.5, "magnetic_order": "none", "covalent_groups_of_non_metals_per_formula_unit": {"C9H8NO": 1, "H2O": 1}, "dimensions_of_bonding": 0, "is_polar": false, "nearest_neighbours_Å": {"H–O": 0.98, "H–N": 1.03, "C–H": 1.08, "C–N": 1.33, "C–O": 1.34, "C–C": 1.37, "H–Cl": 2.11}, "neighbours": {"C1": "1 H at 1.08 Å, 1 N at 1.33 Å and 1 C at 1.39 Å (N–C–C 120°)", "C2, C3, C7, C8 and C9": "1 H at 1.08 to 1.09 Å and 2 C at 1.37 to 1.41 Å (C–C–C 119 to 121°)", "C4": "1 N at 1.36 Å and 2 C at 1.41 and 1.42 Å", "C5": "3 C (2 at 1.41 and 1 at 1.42 Å)", "C6": "1 O at 1.34 Å and 2 C at 1.39 and 1.41 Å", "H1, H2, H4, H7, H8 and H9": "1 C at 1.08 to 1.09 Å", "H3": "1 N at 1.03 Å, facing 1 Cl at 2.23 Å (N–H···Cl 141°)", "H5": "1 O at 1.00 Å, facing 1 O at 1.61 Å (O–H···O 173°)", "H6 and H10": "1 O at 0.98 Å, facing 1 Cl at 2.11 to 2.16 Å (O–H···Cl 172 to 174°)", "O1": "1 H at 1.00 Å and 1 C at 1.34 Å", "O2": "2 H at 0.98 Å (105° apart)", "N": "1 H at 1.03 Å and 2 C at 1.33 and 1.36 Å (C–N–C 123°)", "Cl": "2 H at 2.11 and 2.16 Å (84° apart)"}, "lowest_mixture_of_other_formulas": [{"formula": "C", "share_of_atoms": 0.37}, {"formula": "H2O", "space_group": "R-3", "share_of_atoms": 0.261, "formation_energy_eV_per_atom": -1.067, "structure_is_from": "the Materials Project"}, {"formula": "NH4Cl", "space_group": "P-43m", "share_of_atoms": 0.261, "formation_energy_eV_per_atom": -0.706, "structure_is_from": "the Materials Project"}, {"formula": "CH4", "space_group": "I-43m", "share_of_atoms": 0.109, "formation_energy_eV_per_atom": -0.258, "structure_is_from": "the Materials Project"}], "energy_above_that_mixture_meV_per_atom": 170}, "measured": ["Measured at 120 K: a = 7.287 Å, b = 8.288 Å, c = 8.460 Å, α = 78.33°, β = 86.11° and γ = 66.39° (Acta Crystallographica C, 2006; COD 2015386). The relaxed volume is 4.7% smaller. In the measured cell, the relaxed fractional coordinates put every atom but H within 0.13 Å of its measured place, and every H within 0.28 Å. A measured place of H is often rough, above all where it was found with X-rays, which hardly see H and put it too near the atom that it is bonded to.", "Measured: volume 9.97 Å³/atom (120 K, diffraction)."], "structure": {"cell": {"a": 7.085, "b": 8.17, "c": 8.444, "alpha": 78.08, "beta": 85.39, "gamma": 66.03}, "sites": [["C", "2i", 0.1402, 0.1866, 0.2067], ["C", "2i", 0.1624, 0.0079, 0.2124], ["C", "2i", 0.2215, 0.8838, 0.3552], ["C", "2i", 0.2299, 0.1205, 0.4835], ["C", "2i", 0.2576, 0.9361, 0.4949], ["C", "2i", 0.264, 0.1825, 0.6187], ["C", "2i", 0.3196, 0.814, 0.6435], ["C", "2i", 0.3208, 0.0585, 0.7637], ["C", "2i", 0.3488, 0.8763, 0.7749], ["H", "2i", 0.0953, 0.2913, 0.0984], ["H", "2i", 0.1325, 0.9689, 0.1052], ["H", "2i", 0.1635, 0.3685, 0.3238], ["H", "2i", 0.2391, 0.7443, 0.361], ["H", "2i", 0.2875, 0.3777, 0.6971], ["H", "2i", 0.309, 0.4635, 0.9371], ["H", "2i", 0.3428, 0.673, 0.6524], ["H", "2i", 0.3467, 0.105, 0.8678], ["H", "2i", 0.3956, 0.7834, 0.8901], ["H", "2i", 0.523, 0.4009, 0.8508], ["O", "2i", 0.2426, 0.3557, 0.5967], ["O", "2i", 0.3879, 0.3934, 0.8547], ["N", "2i", 0.1729, 0.2368, 0.338], ["Cl", "2i", 0.1758, 0.5969, 0.1319]], "relaxed_in": "r²SCAN+rVV10", "before_relaxation": {"source": "a measured one from the Crystallography Open Database", "space_group": "P-1", "cell": {"a": 7.287, "b": 8.288, "c": 8.46, "alpha": 78.33, "beta": 86.11, "gamma": 66.39}, "sites": [["C", "2i", 0.1384, 0.198, 0.203], ["C", "2i", 0.1569, 0.0231, 0.2078], ["C", "2i", 0.2147, 0.9004, 0.3489], ["C", "2i", 0.2305, 0.1292, 0.4798], ["C", "2i", 0.2538, 0.9498, 0.4893], ["C", "2i", 0.2664, 0.1886, 0.6154], ["C", "2i", 0.3149, 0.8283, 0.6381], ["C", "2i", 0.3219, 0.0672, 0.759], ["C", "2i", 0.3467, 0.8883, 0.7689], ["H", "2i", 0.1001, 0.2835, 0.1051], ["H", "2i", 0.1296, 0.9894, 0.114], ["H", "2i", 0.167, 0.357, 0.328], ["H", "2i", 0.2287, 0.7807, 0.3525], ["H", "2i", 0.2816, 0.381, 0.6754], ["H", "2i", 0.326, 0.459, 0.923], ["H", "2i", 0.3336, 0.7066, 0.6472], ["H", "2i", 0.3437, 0.1048, 0.8524], ["H", "2i", 0.3866, 0.8068, 0.869], ["H", "2i", 0.495, 0.409, 0.849], ["O", "2i", 0.2449, 0.3616, 0.5917], ["O", "2i", 0.3869, 0.4063, 0.8502], ["N", "2i", 0.1741, 0.2458, 0.3344], ["Cl", "2i", 0.1782, 0.6018, 0.133]]}}, "notes_on_the_results": {"notes": ["DFT reaches this structure both by itself and after a learned potential has taken the relaxation's first steps. No distortion of lower symmetry was looked for, except any that an order of spins or orbitals brings, so the crystal may be unstable against one.", "The strongest bonds, judged by their lengths, form separate C₉H₈ON and H₂O groups and single Cl atoms, and the shortest contact between those is H–O at 1.61 Å. Between atoms other than H it is O–O at 2.61 Å.", "No moments survive from a start with parallel spins.", "The band gap is indirect, from Γ to the zone-boundary point k = (0, 0.5, 0). The least direct gap lies at Γ. Here k is in the reciprocal axes of the conventional cell."]}, "run_times": {"relaxation_and_ground_state": ["The learned potential PET-MAD, first guess at the structure, which DFT may not use (46 atoms): 43 s on 4 vCPUs (AMD EPYC).", "r²SCAN+rVV10 single point, 2 runs (46 atoms, spin-polarised): 8 s (24 k-points) and 12 s (3×3×3 k-mesh) on 16 vCPUs (AMD EPYC).", "r²SCAN+rVV10 relaxation, 5 runs (46 atoms): from 11 s (24 k-points, 2 steps) to 32 s (3×3×3 k-mesh, 13 steps) on 16 vCPUs (AMD EPYC), summing to 97 s.", "r²SCAN+rVV10 single point with band energies, 2 runs (46 atoms, 24 k-points): 11 s (bands at 30 k-points) and 21 s (bands at 116 k-points) on 16 vCPUs (AMD EPYC).", "Together these used 43 vCPU-minutes."]}}